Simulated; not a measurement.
{"conductor": "W (bcc)", "space_group": "Im-3m (229)", "shape": "a free-standing (100) film", "atoms_in_the_bare_cut's_repeat": "W4", "nominal_thickness_nm_at_r²SCAN's_lattice": 0.63, "series": ["The (100) films of W (bcc)", "Conductors' bare films of about 0.7 nm in thickness"], "about": "The ballistic conductance counts the channels that are open along the current, with the atoms at rest. It's the most that this perfect periodic structure could pass, with ideal contacts, and isn't a resistivity: a real line conducts far less once it's longer than a mean free path, and roughness can scatter its surface's states most.", "method": "Plane-wave PAW DFT in VASP, in r²SCAN, PBEsol, RPBE and PBEsol+SOC, at 450 eV, with the datasets W_sv, about 15 Å of vacuum and no dipole correction. The structure is r²SCAN's, and in PBEsol and RPBE it's scaled evenly to that method's own bulk volume, without being relaxed again. PBEsol+SOC adds spin–orbit coupling to PBEsol's converged potential, without further self-consistency. The self-consistent run, which gives the work function, has a Gaussian smearing of 0.06 eV, and k-points that span 60 Å or more. In its fixed potential we took the bands and their slopes at 960 k-points in r²SCAN, on a mesh that is 3 times as fine near the Fermi level. Our own script then continued each level linearly across its cell of that mesh, found the chemical potential at 300 K, and averaged the number of open channels over the electrons' energies. The bulk's values are calculated likewise, along the same direction. The nominal thickness is that of a layer that holds the conductor's atoms at the bulk's mean volume for an atom. The excess energy is at 0 K, over as much of the bulk crystal as its atoms make. 1 fΩ m² is 10⁻¹⁵ Ω m², and one quantum is 77.5 µS.", "structure_found_by": "It's a flat cut through the crystal. It keeps r²SCAN's bulk lattice along its plane, in the shortest repeat. PBEsol relaxed all its atoms, both as cut and from a shaken start with no symmetry. The shaken one ended no lower, to within 4 meV, so r²SCAN then relaxed the other. Longer repeats and other packings weren't searched, so it needn't be the lowest form, and a real film might reconstruct or break up. r²SCAN's relaxation has 0.1 eV of smearing, and k-points that span 40 Å or more. With those it also tried a start with parallel moments and one with mixed signs. The cell is 0.009 eV lower with moments, so it was relaxed again with them, and the other methods start from those. Each method's final run also started from larger moments, whose state is taken, with no further relaxation, if it's over 3 meV lower. Another magnetic order may be lower still.", "tests": "Our sums gave free electrons' exact conductance within 1% in one, two and three dimensions, but they can miscount at a node or a small gap, usually upwards, unless the mesh there is very fine. Several metals' bulk conductances are within about 1% of those that a second code, our DFT code, gave by another method, and CoSi's and CuAl2's within 3%. A finer mesh moved most tested bulks' by at most about 1%. In seven films, of Cu, Ru, Mo, NiAl, MoP, CoSi and NbAs, a cutoff of 600 eV, 5 Å more vacuum, denser k-points or a finer mesh for the bands moved r²SCAN's conductance by at most 1.1%, its excess energy by 0.4% and its work function by 0.03 eV (0.7%). ", "lab_check": "The conductance hasn't been checked against measurements. The work functions missed our check, on 24 clean faces of ten elements, in films of 1.5 nm or more, against Derry, Kern and Worth's recommended values (as arXiv:1902.07811 quotes them). On average r²SCAN's were 0.28 eV (5.9%) off, PBEsol's 0.20 eV (4.2%) and RPBE's 0.41 eV (8.7%), mostly too low, where our mark was 5%. Their changes between faces were 38 to 43% off, against a mark of 35%, though about 89% had the right sign.", "doubts": ["Some of these results are doubtful; see the notes after them."], "results": {"r²SCAN": {"ballistic_conductance_along": {"[001]": {"in_quanta_of_2e2_over_h_per_nm_of_width": 7.68, "per_area_of_the_cross_section_per_fOhm_m2": 0.938, "the_bulk's_per_fOhm_m2": 0.875, "over_the_bulk's": 1.07, "quanta_with_the_chemical_potential_shifted_by_eV": {"-0.2": 8.12, "-0.1": 8.02, "+0.1": 8.12, "+0.2": 9.24}, "percent_in_the_up_spin": 47, "conductivity_over_the_bulk's_if_all_states_had_one_lifetime": 0.59}, "[011]": {"in_quanta_of_2e2_over_h_per_nm_of_width": 7.13, "per_area_of_the_cross_section_per_fOhm_m2": 0.871, "the_bulk's_per_fOhm_m2": 0.791, "over_the_bulk's": 1.1, "quanta_with_the_chemical_potential_shifted_by_eV": {"-0.2": 7.82, "-0.1": 7.49, "+0.1": 7.55, "+0.2": 8.51}, "percent_in_the_up_spin": 44, "conductivity_over_the_bulk's_if_all_states_had_one_lifetime": 0.59}}, "density_of_states_at_the_chemical_potential_per_eV_and_atom_of_the_conductor": 0.811, "the_bulk's_density_of_states": 0.37, "work_function_eV": 4.04, "excess_energy_eV_per_atom": 1.346, "excess_energy_per_nominal_surface_J_m2": 4.28, "moments_in_the_atoms'_spheres_muB": {"least": -0.04, "most": 0.34, "sum": 0.6}}, "PBEsol": {"lengths_scaled_by": 0.9949, "ballistic_conductance_along": {"[001]": {"in_quanta_of_2e2_over_h_per_nm_of_width": 9.06, "per_area_of_the_cross_section_per_fOhm_m2": 1.11, "the_bulk's_per_fOhm_m2": 0.989, "over_the_bulk's": 1.12, "quanta_with_the_chemical_potential_shifted_by_eV": {"-0.2": 9.3, "-0.1": 9.03, "+0.1": 8.62, "+0.2": 8.37}, "conductivity_over_the_bulk's_if_all_states_had_one_lifetime": 0.514}, "[011]": {"in_quanta_of_2e2_over_h_per_nm_of_width": 8.44, "per_area_of_the_cross_section_per_fOhm_m2": 1.04, "the_bulk's_per_fOhm_m2": 0.907, "over_the_bulk's": 1.14, "quanta_with_the_chemical_potential_shifted_by_eV": {"-0.2": 9.28, "-0.1": 8.67, "+0.1": 7.54, "+0.2": 7.34}, "conductivity_over_the_bulk's_if_all_states_had_one_lifetime": 0.514}}, "density_of_states_at_the_chemical_potential_per_eV_and_atom_of_the_conductor": 1.28, "the_bulk's_density_of_states": 0.442, "work_function_eV": 4.22, "excess_energy_eV_per_atom": 1.345, "excess_energy_per_nominal_surface_J_m2": 4.32, "moments_in_the_atoms'_spheres_muB": "none"}, "RPBE": {"lengths_scaled_by": 1.008, "ballistic_conductance_along": {"[001]": {"in_quanta_of_2e2_over_h_per_nm_of_width": 8.84, "per_area_of_the_cross_section_per_fOhm_m2": 1.07, "the_bulk's_per_fOhm_m2": 0.901, "over_the_bulk's": 1.19, "quanta_with_the_chemical_potential_shifted_by_eV": {"-0.2": 8.73, "-0.1": 8.57, "+0.1": 8.46, "+0.2": 8.23}, "conductivity_over_the_bulk's_if_all_states_had_one_lifetime": 0.54}, "[011]": {"in_quanta_of_2e2_over_h_per_nm_of_width": 8.18, "per_area_of_the_cross_section_per_fOhm_m2": 0.991, "the_bulk's_per_fOhm_m2": 0.819, "over_the_bulk's": 1.21, "quanta_with_the_chemical_potential_shifted_by_eV": {"-0.2": 8.78, "-0.1": 8.2, "+0.1": 7.45, "+0.2": 7.28}, "conductivity_over_the_bulk's_if_all_states_had_one_lifetime": 0.54}}, "density_of_states_at_the_chemical_potential_per_eV_and_atom_of_the_conductor": 1.31, "the_bulk's_density_of_states": 0.428, "work_function_eV": 3.94, "excess_energy_eV_per_atom": 1.203, "excess_energy_per_nominal_surface_J_m2": 3.77, "moments_in_the_atoms'_spheres_muB": "none"}, "PBEsol+SOC": {"lengths_scaled_by": 0.9949, "ballistic_conductance_along": {"[001]": {"in_quanta_of_2e2_over_h_per_nm_of_width": 7.91, "per_area_of_the_cross_section_per_fOhm_m2": 0.97, "the_bulk's_per_fOhm_m2": 0.89, "over_the_bulk's": 1.09, "quanta_with_the_chemical_potential_shifted_by_eV": {"-0.2": 5.59, "-0.1": 5.97, "+0.1": 7.01, "+0.2": 6.79}, "conductivity_over_the_bulk's_if_all_states_had_one_lifetime": 0.439}, "[011]": {"in_quanta_of_2e2_over_h_per_nm_of_width": 7.32, "per_area_of_the_cross_section_per_fOhm_m2": 0.899, "the_bulk's_per_fOhm_m2": 0.824, "over_the_bulk's": 1.09, "quanta_with_the_chemical_potential_shifted_by_eV": {"-0.2": 5.0, "-0.1": 5.41, "+0.1": 6.3, "+0.2": 6.17}, "conductivity_over_the_bulk's_if_all_states_had_one_lifetime": 0.439}}, "density_of_states_at_the_chemical_potential_per_eV_and_atom_of_the_conductor": 1.43, "the_bulk's_density_of_states": 0.411}}, "agreement_on_the_conductance_per_area": {"[001]": {"range_across_methods_as_percent_of_their_mean": 17, "it_is": "above the bulk's in every method"}, "[011]": {"range_across_methods_as_percent_of_their_mean": 17, "it_is": "above the bulk's in every method"}}, "inside_the_film": {"about": "In r²SCAN. The shares of the conductance along [001] weigh each state by its projections on the atoms' spheres, which favour d orbitals.", "layers": 4, "spacings_of_the_top_layers_in_the_bulk_and_here_A": [[1.586, 1.337], [1.586, 1.741], [1.586, 1.337]], "percent_of_the_conductance_by_layer_from_the_top": [["W", 36.7], ["W", 13.3], ["W", 13.3], ["W", 36.7]]}, "structure_in_r²SCAN": {"repeat_A": [[3.1728, 0.0, 0.0], [0.0, 3.1728, 0.0]], "currents'_directions": {"[001]": [1.0, 0.0, 0.0], "[011]": [0.707, -0.707, 0.0]}, "atoms_A": [["W", 1.586, 1.586, 7.693], ["W", 0.0, 0.0, 9.03], ["W", 1.586, 1.586, 10.77], ["W", 0.0, 0.0, 12.107]], "their_moments_muB": [0.35, -0.03, -0.03, 0.35]}, "notes_on_the_results": {"doubts": ["It has moments in r²SCAN, unlike the bulk in these runs. r²SCAN tends to overestimate a metal's moments, so they may be too large or spurious.", "The methods differ by over half on the largest moment, which is part of their spread."]}, "run_times": ["r²SCAN relaxation of a bulk crystal, in VASP, 2 runs (1 atoms): 13 to 32 s each on 16 vCPUs (AMD EPYC, Intel Xeon).", "r²SCAN bands of a bulk crystal, in VASP (1 atoms): 272 s on 16 vCPUs (AMD EPYC).", "PBEsol relaxation of a bulk crystal, in VASP, 2 runs (1 atoms): 5 to 12 s each on 16 vCPUs (AMD EPYC).", "PBEsol bands of a bulk crystal, in VASP (1 atoms): 67 s on 16 vCPUs (Intel Xeon).", "RPBE relaxation of a bulk crystal, in VASP, 2 runs (1 atoms): 11 to 16 s each on 16 vCPUs (AMD EPYC, Intel Xeon).", "RPBE bands of a bulk crystal, in VASP (1 atoms): 48 s on 16 vCPUs (Intel Xeon).", "PBEsol bands with spin–orbit coupling of a bulk crystal, in VASP (1 atoms): 193 s on 16 vCPUs (Intel Xeon).", "PBEsol relaxation of a film, in VASP, 2 runs (4 atoms): 57 to 160 s each on 16 vCPUs (AMD EPYC).", "r²SCAN relaxation of a film, in VASP, 2 runs (4 atoms): 87 to 226 s each on 16 vCPUs (Intel Xeon).", "r²SCAN single point of a film, in VASP, 3 runs (4 atoms): 204 to 493 s each on 16 vCPUs (AMD EPYC, Intel Xeon).", "r²SCAN bands of a film, in VASP (4 atoms): 2,797 s on 16 vCPUs (Intel Xeon).", "r²SCAN single point of a bulk crystal, in VASP (1 atoms): 37 s on 16 vCPUs (AMD EPYC).", "PBEsol bands of a film, in VASP (4 atoms): 1,026 s on 16 vCPUs (Intel Xeon).", "PBEsol single point of a film, in VASP (4 atoms): 100 s on 16 vCPUs (AMD EPYC).", "PBEsol single point of a bulk crystal, in VASP (1 atoms): 30 s on 16 vCPUs (Intel Xeon).", "RPBE bands of a film, in VASP (4 atoms): 1,141 s on 16 vCPUs (AMD EPYC).", "RPBE single point of a film, in VASP (4 atoms): 129 s on 16 vCPUs (AMD EPYC).", "RPBE single point of a bulk crystal, in VASP (1 atoms): 21 s on 16 vCPUs (AMD EPYC).", "PBEsol bands with spin–orbit coupling of a film, in VASP (4 atoms): 3,468 s on 16 vCPUs (AMD EPYC)."]}